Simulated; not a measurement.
{"formula": "Ba5Au2Zn5", "space_group": "C2/m", "property": "plasma frequency and Fermi velocity", "method": {"name": "r²SCAN", "program": "The DFT code and BoltzTraP2 26.3.1", "known_error": "In our tests on 28 metals, its plasma frequencies missed the measured ones by 13% in the median and were mostly too high, most of all in the magnets Fe and FeSn, at 1.7 and 2.6 times the measured."}, "notes": ["BoltzTraP2 interpolated the bands from 3328 irreducible k-points. The sums over the Fermi surface are at 300 K, without spin–orbit coupling. The plasma frequency is Drude's, unscreened. All electrons are taken to have one mean free path λ, which isn't calculated. Correlations that make electrons heavier are left out."], "values": {"plasma_frequency_eV": 2.79, "rms_fermi_velocity_1e5_m_per_s": 3.78, "resistivity_times_mean_free_path_1e-16_ohm_m2": 26.0, "lowest_plasma_frequency_eV": 2.4, "highest_plasma_frequency_eV": 3.28, "resistivity_times_mean_free_path_along_best_axis_1e-16_ohm_m2": 19.7, "resistivity_times_mean_free_path_along_worst_axis_1e-16_ohm_m2": 34.8}, "structure": {"cell": {"a": 17.867, "b": 4.457, "c": 12.949, "beta": 131.34}, "sites": [["Ba", "2a", 0, 0, 0], ["Ba", "4i", 0.3138, 0, 0.4212], ["Ba", "4i", 0.3848, 0, 0.1936], ["Au", "4i", 0.3833, 0, 0.7385], ["Zn", "2c", 0, 0, 0.5], ["Zn", "4i", 0.0723, 0, 0.3175], ["Zn", "4i", 0.2905, 0, 0.8403]], "relaxed_in": "r²SCAN", "starting_structure": "a calculated one from the Alexandria database"}, "ground_state": {"method": "r²SCAN", "program": "dft", "energy_above_hull_meV_per_atom": 66, "magnetic_order": "none"}, "notes_on_the_results": {"notes": ["The plasma frequency is 3.28 eV along b, 2.62 at 17° from a and 2.40 at 17° from the normal to the ab plane, with a root mean square of 2.79. On their own k-mesh, these sums have 0.67 states per eV and atom at the Fermi level.", "The resistivity times λ is 19.7 × 10⁻¹⁶ Ω m² along b, 27.9 at 4° from a and 34.8 at 4° from the normal to the ab plane, with a harmonic mean of 26.0."]}, "run_times": {"this_property": ["r²SCAN single point with band energies, 10 runs (12 atoms, 120 k-points): from 20 s (bands at 62 k-points) to 1.9 min (bands at 1,664 k-points) on 16 vCPUs (AMD EPYC), summing to 8.2 min.", "BoltzTraP2, band interpolation and Boltzmann transport, 4 runs (12 atoms, 7 bands): from 2 s (62 irreducible k-points) to 6 s (1,139 irreducible k-points) on 4 vCPUs (AMD EPYC), summing to 15 s.", "BoltzTraP2, band interpolation and Boltzmann transport (12 atoms, 7 bands, 3,328 irreducible k-points): 25 s on 32 vCPUs (AMD EPYC).", "Together these used 2.4 vCPU-hours."]}}